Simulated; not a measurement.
{"title": "AsH₂C(CH₃)₃(g) → AsHC(CH₃)₃* + H*, at the two atoms of one dimer (bare Si and bare Ge) on Si(001)-2×1", "sort": "dissociative adsorption", "process": "epitaxy on Si from the vapour, or its doping, pretreatment or contamination", "equation": "AsH₂C(CH₃)₃(g) → AsHC(CH₃)₃* + H*", "surface": "Si(001)-2×1: rows of dimers, eight to a cell. It is clean. The site is the two atoms of one dimer (Si and Ge), which are bare. In the equation, * marks a group on the surface.", "molecules": ["tert-butylarsine"], "series": [{"series": "dissociative adsorption, as the reaction changes (crystal: Si; face: (001)-2×1; cover of the other sites: none; at the two atoms of one dimer (bare Si and bare Ge))", "what_changes": "the reaction", "here": "AsH₂C(CH₃)₃(g) → AsHC(CH₃)₃* + H*"}, {"series": "dissociative adsorption, as the site's atoms change (reaction: AsH₂C(CH₃)₃(g) → AsHC(CH₃)₃* + H*; crystal: Si; face: (001)-2×1; cover of the other sites: none; site: the two atoms of one dimer)", "what_changes": "the site's atoms", "here": "at the two atoms of one dimer (bare Si and bare Ge)"}, {"series": "dissociative adsorption, as the cover of the other sites changes (reaction: AsH₂C(CH₃)₃(g) → AsHC(CH₃)₃* + H*; crystal: Si; face: (001)-2×1; at the two atoms of one dimer (bare Si and bare Ge))", "what_changes": "the cover of the other sites", "here": "none"}, {"series": "dissociative adsorption, as the site changes (reaction: AsH₂C(CH₃)₃(g) → AsHC(CH₃)₃* + H*; crystal: Si; face: (001)-2×1; cover of the other sites: none; site's atoms: Si and Ge)", "what_changes": "the site", "here": "at the two atoms of one dimer (bare Si and bare Ge)"}], "method": {"slab": "The slab has 7 atomic layers, and was built at the bulk's r²SCAN+rVV10 lattice constants. Its lowest two layers are held, as is the underside's ending of H. The top's reconstruction and cover were chosen, and weren't tested against others. For this record DFT relaxed all but the 64 held atoms of the slab's 144 (GeSi₁₁₁H₃₂), in a periodic cell of 15.37 by 15.37 Å at 90° (2.36 nm²) that is 27.5 Å high.", "dft": "Plane-wave PAW DFT in our DFT code, with a cutoff of 510 eV (around which the plane waves fade out), the single k-point (0.25, 0.25), Gaussian smearing of 0.02 eV and a dipole correction. Each gas is one molecule in a box, at the same cutoff. Structures were converged on r²SCAN+rVV10's own forces, to 0.03 eV/Å unless a doubt says otherwise, by our optimiser, in which a learned potential only chooses the next point. Each energy is then a single point with a search for lower electronic states, magnetic ones included. The values in HSE06-D3(BJ), rev-vdW-DF2 and RPBE are such single points on r²SCAN+rVV10's structures, and not those methods' own minima or saddles. RPBE has no dispersion term, so can put a state that dispersion binds, as it does a large adsorbed molecule, far too high.", "search": "Paths were searched with the potential PET-MAD (PET-MAD-S 1.6, learned from r²SCAN without spin), with D3(BJ) added. From 2 choices of reacting atoms it relaxed 224 poses with the bonds half made, tried to climb from 32 of them to saddles, and drove the bonds from 20 other starts, and found 32 paths, repeats included. The choices were of these sorts: AsHC(CH₃)₃ goes to the Si atom and H to the Ge atom; AsHC(CH₃)₃ goes to the Ge atom and H to the Si atom. Some of those tries were on this slab with its other bare atoms of group IV capped by H, since the potential can let them catch the fragments. A saddle from there was only a first guess on the bare slab. 3 of the lowest paths were then tried in DFT. The record gives one that runs downhill from the gas if there is one, and otherwise the lowest, preferring those without side reactions. Each saddle has a negative curvature in DFT, and was followed down on both sides. A lower path, or another reaction altogether, may exist. Any barrier between the gas and the path's start wasn't searched for in DFT.", "zero_point_terms": "They are harmonic, from the vibrations of 10 atoms at and around the reacting bonds, with all the others held. Each is for r²SCAN+rVV10's own states, and needn't suit a method whose value is between others. None is given for a value whose free molecule isn't wholly among those atoms.", "warnings": "The optimiser's points go through the program's interface for dynamics, which can warn of a trajectory's energy whenever the search jumps to an unrelated structure. A real change of electronic state at a given structure shows against its single point, and is then listed as a doubt."}, "known_errors": ["This sort of step missed our check against measurements. Against 3 measured activation energies of hydrides' and HCl's sticking on Si(001) and Ge(001), with zero-point terms added and the lowest of our mechanisms for each, r²SCAN+rVV10 was off by 0.33 eV on average (98% of their mean size), and too low in each. On the same structures the error was 0.26 eV (77%) in HSE06-D3(BJ), 0.21 eV (62%) in rev-vdW-DF2, 0.19 eV (57%) in RPBE. An apparent activation energy of sticking is only a rough measure of the saddle's energy from the gas.", "In 94 random steps of this kind, a second search with two to four times the tries found a path more than 0.1 eV lower, or one with no barrier, in 6, where barriers averaged 1.0 eV. Six slower ones hadn't ended, and neither search can find a mechanism that wasn't among its routes.", "On our structures, mostly of non-metals, VASP's single points repeated 133 of r²SCAN+rVV10's barriers to 0.008 eV on average (1% of their mean size), and 159 reaction energies to 0.012 eV (1%). A finer k-mesh moved such values by under 0.01 eV on average (under 1%), and by 0.17 eV at most.", "Energies are electronic ones, extrapolated to no smearing, with no zero-point, thermal or entropy terms and no spin–orbit coupling. They hold for this slab and coverage, and the slab's size wasn't varied for this case."], "doubts": ["Some of these results are doubtful; see the notes after them."], "reacting_bonds": {"site_and_mechanism": "AsHC(CH₃)₃ goes to the Si atom and H to the Ge atom", "bonds_to_form": ["As145–Si11", "H159–Ge12"], "bonds_to_break": ["As145–H159"]}, "outcome": "One saddle was found on the path.", "values": [{"quantity": "barrier", "definition": "The energy of the saddle less that of the adsorbed complex. The path itself starts 0.08 eV above the latter, and no barrier between those two was calculated.", "eV": {"r²SCAN+rVV10": 0.7, "HSE06-D3(BJ)": 0.84, "rev-vdW-DF2": 0.7, "RPBE": 0.68}, "agreement": "The slab's 3 methods with dispersion span 0.14 eV, or 20% of r²SCAN+rVV10's value.", "zero_point_term_to_add_eV": {"r²SCAN+rVV10": -0.08}}, {"quantity": "saddle's energy from the gas", "definition": "The energy of the saddle less that of the reactants apart. It's negative where the saddle lies below the gas's level.", "eV": {"r²SCAN+rVV10": -0.87, "HSE06-D3(BJ)": -0.97, "rev-vdW-DF2": -0.67, "RPBE": 0.07}, "agreement": "The slab's 3 methods with dispersion agree on the sign, and span 0.30 eV, or 34% of r²SCAN+rVV10's value. RPBE, without dispersion, has the opposite sign to r²SCAN+rVV10."}, {"quantity": "reverse barrier", "definition": "The energy of the saddle less that of the path's end.", "eV": {"r²SCAN+rVV10": 1.31, "HSE06-D3(BJ)": 1.34, "rev-vdW-DF2": 1.2, "RPBE": 1.06}, "agreement": "The slab's 3 methods with dispersion span 0.14 eV, or 11% of r²SCAN+rVV10's value.", "zero_point_term_to_add_eV": {"r²SCAN+rVV10": -0.07}}, {"quantity": "adsorption energy", "definition": "The energy of the adsorbed complex less that of the reactants apart. It's negative where the gas binds. In that state Si11–As145 formed already, though none of the step's bonds has parted. Only places near the reacting sites were searched.", "eV": {"r²SCAN+rVV10": -1.57, "HSE06-D3(BJ)": -1.81, "rev-vdW-DF2": -1.37, "RPBE": -0.61}, "agreement": "The slab's 3 methods with dispersion agree on the sign, and span 0.44 eV, or 28% of r²SCAN+rVV10's value. RPBE, without dispersion, has the same sign as r²SCAN+rVV10."}, {"quantity": "reaction energy", "definition": "The energy of the path's end less that of the reactants apart. It's negative where the step releases energy. The product is the minimum in which this path ends, and may not be the lowest.", "eV": {"r²SCAN+rVV10": -2.18, "HSE06-D3(BJ)": -2.32, "rev-vdW-DF2": -1.87, "RPBE": -0.99}, "agreement": "The slab's 3 methods with dispersion agree on the sign, and span 0.45 eV, or 21% of r²SCAN+rVV10's value. RPBE, without dispersion, has the same sign as r²SCAN+rVV10."}, {"quantity": "reaction energy to the lowest product found", "definition": "The same equation's energy, to the lowest product of a separate search over sites and conformers, which a learned potential proposed and DFT relaxed. No path to that product was calculated. This case's series take this value. Its route or site, before it relaxed: AsHC(CH₃)₃ goes to the Ge atom and H to the Si atom. In it Si11 is bonded to H159, Si23, Si27 and Ge12; Ge12 is bonded to Si28, Si24, As145 and Si11; As145 is bonded to H160, C146 and Ge12; H159 is bonded to Si11.", "eV": {"r²SCAN+rVV10": -2.43, "HSE06-D3(BJ)": -2.55, "rev-vdW-DF2": -2.14, "RPBE": -1.2}, "agreement": "The slab's 3 methods with dispersion agree on the sign, and span 0.41 eV, or 17% of r²SCAN+rVV10's value. RPBE, without dispersion, has the same sign as r²SCAN+rVV10."}], "rate_constants": {"about": "log₁₀ of rates in s⁻¹ over one saddle at one site, by harmonic transition-state theory. Each takes its method's energies, and r²SCAN+rVV10's quantum vibrations of the atoms that the zero-point terms cover, with those under 50 cm⁻¹ raised to that. The spread is that of the methods with dispersion. It isn't the whole error, since tunnelling, other paths, anharmonic motion and the other atoms' entropy are left out. None is given where a barrier is too low for the theory, or from a molecule that the method binds by under 3kT. They haven't been checked against measurements, and aren't rates of growth or etching.", "tables": [{"of": "From the adsorbed complex over the saddle. The molecule can desorb instead, so this doesn't rank gases by how readily they react.", "rates": [{"celsius": 400, "log10_per_second": {"r²SCAN+rVV10": 8.0, "HSE06-D3(BJ)": 7.0, "rev-vdW-DF2": 8.0, "RPBE": 8.1}, "spread_in_decades": 1.0}, {"celsius": 600, "log10_per_second": {"r²SCAN+rVV10": 9.1, "HSE06-D3(BJ)": 8.3, "rev-vdW-DF2": 9.1, "RPBE": 9.2}, "spread_in_decades": 0.8}, {"celsius": 800, "log10_per_second": {"r²SCAN+rVV10": 9.8, "HSE06-D3(BJ)": 9.1, "rev-vdW-DF2": 9.8, "RPBE": 9.9}, "spread_in_decades": 0.7}, {"celsius": 1000, "log10_per_second": {"r²SCAN+rVV10": 10.3, "HSE06-D3(BJ)": 9.7, "rev-vdW-DF2": 10.3, "RPBE": 10.4}, "spread_in_decades": 0.6}]}, {"of": "Backwards from the path's end over the saddle.", "rates": [{"celsius": 400, "log10_per_second": {"r²SCAN+rVV10": 3.7, "HSE06-D3(BJ)": 3.5, "rev-vdW-DF2": 4.6, "RPBE": 5.6}, "spread_in_decades": 1.1}, {"celsius": 600, "log10_per_second": {"r²SCAN+rVV10": 5.9, "HSE06-D3(BJ)": 5.7, "rev-vdW-DF2": 6.6, "RPBE": 7.3}, "spread_in_decades": 0.9}, {"celsius": 800, "log10_per_second": {"r²SCAN+rVV10": 7.3, "HSE06-D3(BJ)": 7.1, "rev-vdW-DF2": 7.8, "RPBE": 8.4}, "spread_in_decades": 0.7}, {"celsius": 1000, "log10_per_second": {"r²SCAN+rVV10": 8.2, "HSE06-D3(BJ)": 8.1, "rev-vdW-DF2": 8.7, "RPBE": 9.2}, "spread_in_decades": 0.6}]}]}, "notes": ["HSE06-D3(BJ)'s values are less sure, since the program warned of the surface before the step, the saddle, the path's end and the adsorbed complex (dispersion reference change)."], "states": {"about": "All of these are r²SCAN+rVV10's, unless a key names another method. An atom's number is its place in the cell, and a bonded neighbour is any atom within about 1.3 times the sum of the covalent radii, which at a saddle can be a mere contact. Energies count from the surface before the step, with any arriving gas far away. An imaginary wavenumber is from DFT's curvature along a direction that the optimiser's model gave, so its size is a lower limit. Stiff vibrations are the harmonic ones above 1300 cm⁻¹, of the atoms around the reacting bonds alone. Bader's charges are left out where their basins were doubtful, and on a slab with covalent bonds between like atoms, where their signs can mislead. Löwdin's are on another scale, and are too positive by the electrons that their orbitals miss, as their mean shows. A slab's gap and edges are those of the whole thin slab at its k-points, surface states and underside included, so they aren't the material's own. Those points omit Γ, so they can overstate even the slab's gap, and serve only to compare states. Where a molecule has no bound empty level, its LUMO is a state of its box. The dipole is the whole cell's, and is positive where its positive end is on top.", "in_order": [{"state": "the surface before the step", "is": "a minimum", "bonded_neighbours_Å": {"Si11": "Si23 2.33, Si27 2.33, Ge12 2.45", "Ge12": "Si11 2.45, Si24 2.47, Si28 2.47"}, "loewdin_charges_e": {"Si11": 0.27, "Ge12": -0.16, "mean of all atoms": 0.04}, "gap_eV": {"r²SCAN+rVV10": 0.59, "HSE06-D3(BJ)": 0.97}, "band_edges_from_the_vacuum_eV": {"r²SCAN+rVV10": {"highest_filled": -5.33, "lowest_empty": -4.74}, "HSE06-D3(BJ)": {"highest_filled": -5.49, "lowest_empty": -4.53}}, "dipole_e_Å": -0.3}, {"state": "the arriving gas", "is": "a molecule of AsC₄H₁₁", "lengths_Å": {"As145–H159": 1.52}, "stiff_vibrations_per_cm": [2159, 2173], "bonded_neighbours_Å": {"As145": "H160 1.52, H159 1.52, C146 2.01", "H159": "As145 1.52"}, "loewdin_charges_e": {"As145": 0.2, "H159": 0.0, "mean of all atoms": 0.03}, "homo_lumo_gap_eV": {"r²SCAN+rVV10": 5.76, "HSE06-D3(BJ)": 5.99}}, {"state": "the adsorbed complex", "is": "a minimum off the path, the lowest that was found with the gas whole, which may lie at another site", "energy_eV": -1.57, "lengths_Å": {"As145–H159": 1.5, "As145–Si11": 2.41, "As145–Si27": 3.58}, "stiff_vibrations_per_cm": [2164, 2244], "bonded_neighbours_Å": {"Si11": "Si23 2.36, Si27 2.36, As145 2.41, Ge12 2.52", "Si27": "Si43 2.34, Si11 2.36, Si42 2.38, Si15 2.39", "As145": "H159 1.50, H160 1.51, C146 1.99, Si11 2.41", "H159": "As145 1.50"}, "loewdin_charges_e": {"Si11": 0.1, "Si27": 0.04, "As145": 0.53, "H159": 0.04, "mean of all atoms": 0.04}, "gap_eV": {"r²SCAN+rVV10": 0.61, "HSE06-D3(BJ)": 0.99}, "dipole_e_Å": 0.54}, {"state": "the path's start", "is": "a minimum", "energy_eV": -1.49, "lengths_Å": {"As145–Si11": 2.41, "H159–Ge12": 3.45, "As145–H159": 1.5}}, {"state": "the saddle", "is": "a saddle", "energy_eV": -0.87, "lengths_Å": {"As145–Si11": 2.38, "H159–Ge12": 2.04, "As145–H159": 1.68}, "angles_deg": {"H159–As145–Si11": 85, "As145–H159–Ge12": 116}, "imaginary_wavenumber_per_cm": 724, "stiff_vibrations_per_cm": [1346, 2189], "bonded_neighbours_Å": {"Si11": "Si27 2.34, Si23 2.35, As145 2.38, Ge12 2.48", "Ge12": "Si24 2.43, Si28 2.43, Si11 2.48", "As145": "H160 1.51, H159 1.68, C146 2.04, Si11 2.38", "H159": "As145 1.68"}, "loewdin_charges_e": {"Si11": 0.08, "Ge12": -0.17, "As145": 0.35, "H159": 0.05, "mean of all atoms": 0.04}, "gap_eV": {"r²SCAN+rVV10": 0.61, "HSE06-D3(BJ)": 0.98}, "dipole_e_Å": 0.4}, {"state": "the path's end", "is": "a minimum", "energy_eV": -2.18, "lengths_Å": {"As145–Si11": 2.38, "H159–Ge12": 1.53, "As145–H159": 3.29}, "stiff_vibrations_per_cm": [2068, 2129], "bonded_neighbours_Å": {"Si11": "Si23 2.37, Si27 2.38, As145 2.38, Ge12 2.44", "Ge12": "H159 1.53, Si28 2.39, Si24 2.39, Si11 2.44", "As145": "H160 1.53, C146 2.01, Si11 2.38", "H159": "Ge12 1.53"}, "loewdin_charges_e": {"Si11": 0.11, "Ge12": 0.06, "As145": 0.15, "H159": -0.01, "mean of all atoms": 0.04}, "gap_eV": {"r²SCAN+rVV10": 0.61, "HSE06-D3(BJ)": 0.98}, "dipole_e_Å": -0.04}]}, "structures": {"about": "Positions in Å of the reacting groups and the atoms that hold them, with the vacuum along +z. The slab is periodic in its plane, so two bonded atoms may be printed a cell apart. The minima and saddles are r²SCAN+rVV10's.", "the path's start": "Si11 8.55 7.69 14.83; Ge12 11.00 7.69 15.36; Si23 7.82 5.68 13.81; Si24 11.43 5.86 13.78; Si27 7.82 9.69 13.81; Si28 11.43 9.52 13.78; As145 8.08 7.64 17.19; C146 6.33 7.57 18.13; C147 5.63 6.31 17.62; H148 4.64 6.25 18.08; H149 5.48 6.33 16.54; H150 6.18 5.41 17.88; C151 6.61 7.49 19.62; H152 5.65 7.45 20.15; H153 7.17 6.59 19.89; H154 7.15 8.36 19.99; C155 5.60 8.85 17.76; H156 6.12 9.73 18.14; H157 5.46 8.95 16.68; H158 4.60 8.83 18.21; H159 8.85 6.49 17.78; H160 8.78 8.80 17.84", "the saddle": "Si11 8.40 7.70 14.83; Ge12 10.85 7.67 15.23; Si23 7.80 5.68 13.80; Si24 11.42 5.81 13.77; Si27 7.80 9.70 13.79; Si28 11.43 9.55 13.79; As145 8.40 7.70 17.22; C146 6.71 7.42 18.31; C147 6.05 6.15 17.81; H148 5.12 5.98 18.37; H149 5.79 6.22 16.75; H150 6.69 5.27 17.95; C151 7.11 7.31 19.78; H152 6.21 7.20 20.39; H153 7.75 6.45 19.96; H154 7.63 8.21 20.12; C155 5.85 8.65 18.05; H156 6.32 9.56 18.41; H157 5.62 8.76 16.99; H158 4.89 8.53 18.57; H159 10.03 7.34 17.07; H160 8.64 9.17 17.44", "the path's end": "Si11 8.36 7.68 15.05; Ge12 10.80 7.69 15.00; Si23 7.82 5.72 13.83; Si24 11.44 5.77 13.73; Si27 7.81 9.65 13.84; Si28 11.44 9.61 13.73; As145 8.31 7.46 17.42; C146 6.39 7.74 17.97; C147 5.64 6.49 17.55; H148 4.60 6.54 17.88; H149 5.64 6.36 16.46; H150 6.09 5.59 17.99; C151 6.42 7.86 19.49; H152 5.39 7.96 19.87; H153 6.86 6.98 19.96; H154 6.97 8.75 19.82; C155 5.80 9.00 17.35; H156 6.35 9.89 17.65; H157 5.79 8.95 16.26; H158 4.76 9.12 17.68; H159 11.42 7.70 16.40; H160 8.75 8.91 17.59"}, "notes_on_the_results": {"doubts": ["The program warned of the lowest product in HSE06-D3(BJ) (dispersion reference change)."]}, "run_times": ["relaxations with the learned potential PET-MAD and D3(BJ) (144 atoms): 45 s on 8 vCPUs (Intel Xeon).", "r²SCAN+rVV10 relaxation in our DFT code, with the learned potential PET-MAD choosing the steps, 12 runs (144 to 160 atoms): 59 to 260 s each on 16 vCPUs (AMD EPYC, Intel Xeon).", "r²SCAN+rVV10 single point in our DFT code, with a search for lower electronic states, 15 runs (144 to 160 atoms): 119 to 559 s each on 16 vCPUs (AMD EPYC, AMD EPYC 9755, Intel Xeon).", "search for the step's paths with the learned potential PET-MAD and D3(BJ), 2 runs (160 to 174 atoms): 3,590 to 4,234 s each on 16 vCPUs (AMD EPYC).", "r²SCAN+rVV10 relaxation of a molecule in our DFT code, with the learned potential PET-MAD choosing the steps (16 atoms): 36 s on 8 vCPUs (AMD EPYC).", "r²SCAN+rVV10 single point of a molecule in our DFT code, with a search for lower electronic states (16 atoms): 24 s on 8 vCPUs (AMD EPYC).", "r²SCAN+rVV10 search for saddles and their ends in our DFT code, with the learned potential PET-MAD choosing the steps (160 atoms): 1,499 s on 16 vCPUs (AMD EPYC).", "search for the lowest product with the learned potential PET-MAD and D3(BJ) (160 atoms): 371 s on 16 vCPUs (Intel Xeon).", "rev-vdW-DF2 single point in our DFT code, with a search for lower electronic states, 2 runs (144 to 160 atoms): 59 to 196 s each on 16 vCPUs (AMD EPYC, AMD EPYC 9755).", "RPBE single point in our DFT code, with a search for lower electronic states, 2 runs (144 to 160 atoms): 53 to 170 s each on 16 vCPUs (AMD EPYC).", "HSE06-D3(BJ) single point in our DFT code, with a search for lower electronic states (160 atoms): 28 s on one H100.", "rev-vdW-DF2 single point of a molecule in our DFT code, with a search for lower electronic states (16 atoms): 18 s on 8 vCPUs (AMD EPYC).", "RPBE single point of a molecule in our DFT code, with a search for lower electronic states (16 atoms): 15 s on 8 vCPUs (AMD EPYC).", "HSE06-D3(BJ) single point of a molecule in our DFT code, with a search for lower electronic states (16 atoms): 27 s on 8 vCPUs (AMD EPYC).", "HSE06-D3(BJ) single point in our DFT code, with a search for lower electronic states (144 atoms): 22 s on one H200.", "rev-vdW-DF2 single points on 3 structures in our DFT code, with a search for lower electronic states (160 atoms): 320 s on 16 vCPUs (AMD EPYC).", "RPBE single points on 3 structures in our DFT code, with a search for lower electronic states (160 atoms): 229 s on 16 vCPUs (AMD EPYC).", "HSE06-D3(BJ) single points on 3 structures in our DFT code, with a search for lower electronic states (160 atoms): 85 s on one H200.", "r²SCAN+rVV10 force constants by finite differences in our DFT code, 4 runs (144 to 160 atoms): 346 to 1,129 s each on 16 vCPUs (AMD EPYC, Intel Xeon).", "r²SCAN+rVV10 force constants by finite differences in our DFT code (16 atoms): 74 s on 8 vCPUs (AMD EPYC)."]}